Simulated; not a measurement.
{"material": "amorphous Lu₀.₉Si₀.₁O₁.₅₅ on 4H-SiC", "family": "amorphous insulators on GaN and silicon carbide", "design": {"channel": "4H-SiC", "host": "Lu", "guest": "Si", "share": 0.1, "nitrogen": 0}, "what": "one periodic stack of amorphous Lu₀.₉Si₀.₁O₁.₅₅ and 4H-SiC(0001), with two interfaces", "formula": "Lu34C120H24O71Si124", "method": "Quenched from the melt with the learned potential PET-MAD, and partly relaxed in r²SCAN with the channel's inner planes held. The barriers use this stack's line-up, HSE06 edges for the channel, and dielectric-dependent PBE0 edges for the vibrating glass. The channel is two mirrored halves, whose backs are capped with hydrogen and face each other across a gap.", "check_against_measurements": {"summary": "Barriers for holes were compared with 18 photoemission values from three groups, mostly of simple oxides on GaN. A change of insulator within one group's values was 0.63 eV off, against 1.03 eV for predicting no change, but among the metal oxides alone it was hardly better than predicting no change. Barriers for electrons failed the same check (1.6 eV off, no better than no change), and oxynitrides, the interface's own dipole and the other properties are unchecked.", "properties": {"barrier for holes": {"bar": "missed, with an error in a change of 0.63 eV, where 0.5 was allowed and predicting no change gives 1.03", "least_change_taken_as_resolved": "0.65 eV"}}, "failed": {"barrier for electrons": "an error in a change of 1.63 eV, against a bar of 0.50 and 1.60 for predicting no change"}}, "known_limit": "Against 12 measured cases on GaN and SiC, ten of this method's conduction edges were within about 0.8 eV, as often high as low. MgO's was about 3 eV too low, and that of an oxide of Al and Ti 1.5 eV too high. So a change in the barrier for electrons between insulators was no better than predicting none.", "caveats": ["By our own rule, a cell is partly crystallised if its cations' strongest Bragg peak is over half a perfect crystal's. Glassy ones have 0.15 to 0.4 of it, and some lie between.", "The hybrid's gaps of these glasses can miss those of real films by about 2 eV either way. Silica's is 9.9 eV against a measured 8.9 (Afanas'ev and Stesmans, 2000), and MgO's barriers on GaN are 2.3 eV for holes and 0.1 for electrons, against a measured 1.2 and 2.8 (Supardan and colleagues, 2019)."], "quench_ps": 13.8, "partly_crystallised": false, "strongest_bragg_peak_of_the_cations": 0.277, "barriers_ev": {"electrons": 0.786, "holes": 1.954}, "r2scan_gap_at_one_k_point_ev": 1.25, "largest_force_left_ev_angstrom": 0.071, "structure_from_learned_potential": {"lattice_angstrom": [[9.228, 5.328, 0.0], [-9.228, 5.328, 0.0], [0.0, 0.0, 46.425]], "sites_fractional": [["Si", 0.9989, 0.5017, 0.5899], ["Si", 0.1677, 0.8373, 0.5914], ["Si", 0.9951, 0.9982, 0.5912], ["Si", 0.1657, 0.3331, 0.5915], ["Si", 0.3315, 0.6693, 0.5923], ["Si", 0.3275, 0.1643, 0.5905], ["Si", 0.5001, 0.5042, 0.5902], ["Si", 0.6642, 0.8299, 0.5904], ["Si", 0.4982, 0.9996, 0.5913], ["Si", 0.6658, 0.3356, 0.5894], ["Si", 0.8379, 0.6671, 0.5893], ["Si", 0.8296, 0.1664, 0.59], ["C", 0.1666, 0.6688, 0.5774], ["C", 0.334, 0.0018, 0.5771], ["C", 0.1624, 0.166, 0.5773], ["C", 0.3314, 0.5017, 0.5779], ["C", 0.4984, 0.8328, 0.5776], ["C", 0.4965, 0.3341, 0.5774], ["C", 0.6677, 0.6664, 0.5765], ["C", 0.8298, 0.9993, 0.5772], ["C", 0.6642, 0.1668, 0.5769], ["C", 0.8329, 0.4988, 0.5758], ["C", 0.0017, 0.8367, 0.5767], ["C", 0.999, 0.3328, 0.5775], ["Si", 0.167, 0.6673, 0.5365], ["Si", 0.3334, 0.0002, 0.5363], ["Si", 0.1657, 0.1664, 0.5364], ["Si", 0.3327, 0.5004, 0.5366], ["Si", 0.4993, 0.8331, 0.5365], ["Si", 0.4991, 0.3335, 0.5363], ["Si", 0.6668, 0.6666, 0.536], ["Si", 0.8327, 0.9997, 0.5362], ["Si", 0.666, 0.1664, 0.5361], ["Si", 0.8334, 0.4997, 0.5356], ["Si", 0.0007, 0.8344, 0.5362], ["Si", 1.0, 0.3331, 0.5363], ["C", 0.1667, 0.5, 0.5226], ["C", 0.3333, 0.8333, 0.5226], ["C", 0.1667, 1.0, 0.5226], ["C", 0.3333, 0.3333, 0.5226], ["C", 0.5, 0.6667, 0.5226], ["C", 0.5, 0.1667, 0.5226], ["C", 0.6667, 0.5, 0.5226], ["C", 0.8333, 0.8333, 0.5226], ["C", 0.6667, 1.0, 0.5226], ["C", 0.8333, 0.3333, 0.5226], ["C", 0.0, 0.6667, 0.5226], ["C", 0.0, 0.1667, 0.5226], ["Si", 0.1667, 0.5, 0.4818], ["Si", 0.3333, 0.8333, 0.4818], ["Si", 0.1667, 1.0, 0.4818], ["Si", 0.3333, 0.3333, 0.4818], ["Si", 0.5, 0.6667, 0.4818], ["Si", 0.5, 0.1667, 0.4818], ["Si", 0.6667, 0.5, 0.4818], ["Si", 0.8333, 0.8333, 0.4818], ["Si", 0.6667, 1.0, 0.4818], ["Si", 0.8333, 0.3333, 0.4818], ["Si", 0.0, 0.6667, 0.4818], ["Si", 0.0, 0.1667, 0.4818], ["C", 0.1667, 0.6667, 0.4682], ["C", 0.3333, 0.0, 0.4682], ["C", 0.1667, 0.1667, 0.4682], ["C", 0.3333, 0.5, 0.4682], ["C", 0.5, 0.8333, 0.4682], ["C", 0.5, 0.3333, 0.4682], ["C", 0.6667, 0.6667, 0.4682], ["C", 0.8333, 0.0, 0.4682], ["C", 0.6667, 0.1667, 0.4682], ["C", 0.8333, 0.5, 0.4682], ["C", 0.0, 0.8333, 0.4682], ["C", 0.0, 0.3333, 0.4682], ["Si", 0.1667, 0.6667, 0.4276], ["Si", 0.3333, 0.0, 0.4276], ["Si", 0.1667, 0.1667, 0.4276], ["Si", 0.3333, 0.5, 0.4276], ["Si", 0.5, 0.8333, 0.4276], ["Si", 0.5, 0.3333, 0.4276], ["Si", 0.6667, 0.6667, 0.4276], ["Si", 0.8333, 0.0, 0.4276], ["Si", 0.6667, 0.1667, 0.4276], ["Si", 0.8333, 0.5, 0.4276], ["Si", 0.0, 0.8333, 0.4276], ["Si", 0.0, 0.3333, 0.4276], ["C", 1.0, 0.5, 0.4141], ["C", 0.1667, 0.8333, 0.4141], ["C", 0.0, 0.0, 0.4141], ["C", 0.1667, 0.3333, 0.4141], ["C", 0.3333, 0.6667, 0.4141], ["C", 0.3333, 0.1667, 0.4141], ["C", 0.5, 0.5, 0.4141], ["C", 0.6667, 0.8333, 0.4141], ["C", 0.5, 1.0, 0.4141], ["C", 0.6667, 0.3333, 0.4141], ["C", 0.8333, 0.6667, 0.4141], ["C", 0.8333, 0.1667, 0.4141], ["Si", 1.0, 0.5, 0.3734], ["Si", 0.1667, 0.8333, 0.3734], ["Si", 0.0, 0.0, 0.3734], ["Si", 0.1667, 0.3333, 0.3734], ["Si", 0.3333, 0.6667, 0.3734], ["Si", 0.3333, 0.1667, 0.3734], ["Si", 0.5, 0.5, 0.3734], ["Si", 0.6667, 0.8333, 0.3734], ["Si", 0.5, 1.0, 0.3734], ["Si", 0.6667, 0.3333, 0.3734], ["Si", 0.8333, 0.6667, 0.3734], ["Si", 0.8333, 0.1667, 0.3734], ["C", 0.1667, 0.6667, 0.3598], ["C", 0.3333, 0.0, 0.3598], ["C", 0.1667, 0.1667, 0.3598], ["C", 0.3333, 0.5, 0.3598], ["C", 0.5, 0.8333, 0.3598], ["C", 0.5, 0.3333, 0.3598], ["C", 0.6667, 0.6667, 0.3598], ["C", 0.8333, 0.0, 0.3598], ["C", 0.6667, 0.1667, 0.3598], ["C", 0.8333, 0.5, 0.3598], ["C", 0.0, 0.8333, 0.3598], ["C", 0.0, 0.3333, 0.3598], ["H", 0.1667, 0.6667, 0.3367], ["H", 0.3333, 0.0, 0.3367], ["H", 0.1667, 0.1667, 0.3367], ["H", 0.3333, 0.5, 0.3367], ["H", 0.5, 0.8333, 0.3367], ["H", 0.5, 0.3333, 0.3367], ["H", 0.6667, 0.6667, 0.3367], ["H", 0.8333, 0.0, 0.3367], ["H", 0.6667, 0.1667, 0.3367], ["H", 0.8333, 0.5, 0.3367], ["H", 0.0, 0.8333, 0.3367], ["H", 0.0, 0.3333, 0.3367], ["Si", 0.9992, 0.504, 0.0007], ["Si", 0.1668, 0.8355, 0.9991], ["Si", 0.9986, 0.9973, 0.9986], ["Si", 0.1661, 0.3365, 0.9989], ["Si", 0.3305, 0.6668, 0.9999], ["Si", 0.3349, 0.1695, 0.0068], ["Si", 0.5001, 0.5105, 0.9976], ["Si", 0.6702, 0.8372, 0.9994], ["Si", 0.5073, 0.0065, 0.9998], ["Si", 0.6715, 0.337, 0.0007], ["Si", 0.8352, 0.6698, 0.9984], ["Si", 0.8362, 0.1703, 0.0033], ["C", 0.1673, 0.6705, 0.0138], ["C", 0.3376, 0.0028, 0.0129], ["C", 0.166, 0.1673, 0.0123], ["C", 0.3323, 0.501, 0.0134], ["C", 0.5009, 0.836, 0.0124], ["C", 0.5022, 0.3394, 0.0116], ["C", 0.6684, 0.6703, 0.0128], ["C", 0.8361, 0.002, 0.0138], ["C", 0.6682, 0.1701, 0.0152], ["C", 0.8326, 0.5032, 0.0138], ["C", 0.0014, 0.8356, 0.0135], ["C", 0.0021, 0.3369, 0.0143], ["Si", 0.1664, 0.6671, 0.0542], ["Si", 0.3339, 0.9996, 0.0547], ["Si", 0.1658, 0.1665, 0.0545], ["Si", 0.3331, 0.5006, 0.0539], ["Si", 0.5003, 0.8336, 0.0538], ["Si", 0.501, 0.3354, 0.0544], ["Si", 0.667, 0.6676, 0.0536], ["Si", 0.8336, 0.9993, 0.0544], ["Si", 0.6671, 0.1672, 0.0551], ["Si", 0.8335, 0.5009, 0.0542], ["Si", 0.9995, 0.8331, 0.0538], ["Si", 0.0009, 0.3347, 0.0546], ["C", 0.1667, 0.5, 0.0677], ["C", 0.3333, 0.8333, 0.0677], ["C", 0.1667, 1.0, 0.0677], ["C", 0.3333, 0.3333, 0.0677], ["C", 0.5, 0.6667, 0.0677], ["C", 0.5, 0.1667, 0.0677], ["C", 0.6667, 0.5, 0.0677], ["C", 0.8333, 0.8333, 0.0677], ["C", 0.6667, 1.0, 0.0677], ["C", 0.8333, 0.3333, 0.0677], ["C", 0.0, 0.6667, 0.0677], ["C", 0.0, 0.1667, 0.0677], ["Si", 0.1667, 0.5, 0.1085], ["Si", 0.3333, 0.8333, 0.1085], ["Si", 0.1667, 1.0, 0.1085], ["Si", 0.3333, 0.3333, 0.1085], ["Si", 0.5, 0.6667, 0.1085], ["Si", 0.5, 0.1667, 0.1085], ["Si", 0.6667, 0.5, 0.1085], ["Si", 0.8333, 0.8333, 0.1085], ["Si", 0.6667, 1.0, 0.1085], ["Si", 0.8333, 0.3333, 0.1085], ["Si", 0.0, 0.6667, 0.1085], ["Si", 0.0, 0.1667, 0.1085], ["C", 0.1667, 0.6667, 0.1221], ["C", 0.3333, 0.0, 0.1221], ["C", 0.1667, 0.1667, 0.1221], ["C", 0.3333, 0.5, 0.1221], ["C", 0.5, 0.8333, 0.1221], ["C", 0.5, 0.3333, 0.1221], ["C", 0.6667, 0.6667, 0.1221], ["C", 0.8333, 0.0, 0.1221], ["C", 0.6667, 0.1667, 0.1221], ["C", 0.8333, 0.5, 0.1221], ["C", 0.0, 0.8333, 0.1221], ["C", 0.0, 0.3333, 0.1221], ["Si", 0.1667, 0.6667, 0.1627], ["Si", 0.3333, 0.0, 0.1627], ["Si", 0.1667, 0.1667, 0.1627], ["Si", 0.3333, 0.5, 0.1627], ["Si", 0.5, 0.8333, 0.1627], ["Si", 0.5, 0.3333, 0.1627], ["Si", 0.6667, 0.6667, 0.1627], ["Si", 0.8333, 0.0, 0.1627], ["Si", 0.6667, 0.1667, 0.1627], ["Si", 0.8333, 0.5, 0.1627], ["Si", 0.0, 0.8333, 0.1627], ["Si", 0.0, 0.3333, 0.1627], ["C", 1.0, 0.5, 0.1761], ["C", 0.1667, 0.8333, 0.1761], ["C", 0.0, 0.0, 0.1761], ["C", 0.1667, 0.3333, 0.1761], ["C", 0.3333, 0.6667, 0.1761], ["C", 0.3333, 0.1667, 0.1761], ["C", 0.5, 0.5, 0.1761], ["C", 0.6667, 0.8333, 0.1761], ["C", 0.5, 1.0, 0.1761], ["C", 0.6667, 0.3333, 0.1761], ["C", 0.8333, 0.6667, 0.1761], ["C", 0.8333, 0.1667, 0.1761], ["Si", 1.0, 0.5, 0.2169], ["Si", 0.1667, 0.8333, 0.2169], ["Si", 0.0, 0.0, 0.2169], ["Si", 0.1667, 0.3333, 0.2169], ["Si", 0.3333, 0.6667, 0.2169], ["Si", 0.3333, 0.1667, 0.2169], ["Si", 0.5, 0.5, 0.2169], ["Si", 0.6667, 0.8333, 0.2169], ["Si", 0.5, 1.0, 0.2169], ["Si", 0.6667, 0.3333, 0.2169], ["Si", 0.8333, 0.6667, 0.2169], ["Si", 0.8333, 0.1667, 0.2169], ["C", 0.1667, 0.6667, 0.2305], ["C", 0.3333, 0.0, 0.2305], ["C", 0.1667, 0.1667, 0.2305], ["C", 0.3333, 0.5, 0.2305], ["C", 0.5, 0.8333, 0.2305], ["C", 0.5, 0.3333, 0.2305], ["C", 0.6667, 0.6667, 0.2305], ["C", 0.8333, 0.0, 0.2305], ["C", 0.6667, 0.1667, 0.2305], ["C", 0.8333, 0.5, 0.2305], ["C", 0.0, 0.8333, 0.2305], ["C", 0.0, 0.3333, 0.2305], ["H", 0.1667, 0.6667, 0.2536], ["H", 0.3333, 0.0, 0.2536], ["H", 0.1667, 0.1667, 0.2536], ["H", 0.3333, 0.5, 0.2536], ["H", 0.5, 0.8333, 0.2536], ["H", 0.5, 0.3333, 0.2536], ["H", 0.6667, 0.6667, 0.2536], ["H", 0.8333, 0.0, 0.2536], ["H", 0.6667, 0.1667, 0.2536], ["H", 0.8333, 0.5, 0.2536], ["H", 0.0, 0.8333, 0.2536], ["H", 0.0, 0.3333, 0.2536], ["Si", 0.4211, 0.7154, 0.7769], ["Lu", 0.943, 0.1617, 0.8296], ["O", 0.8992, 0.8919, 0.9078], ["O", 0.6753, 0.3186, 0.9654], ["O", 0.7138, 0.217, 0.7479], ["O", 0.6646, 0.8187, 0.6257], ["Lu", 0.9273, 0.3348, 0.772], ["O", 0.5982, 0.8007, 0.7807], ["O", 0.6418, 0.9008, 0.9065], ["O", 0.9446, 0.9641, 0.8241], ["Lu", 0.6174, 0.0204, 0.7731], ["O", 0.1751, 0.8447, 0.6262], ["O", 0.6598, 0.3349, 0.6247], ["Lu", 0.4864, 0.3313, 0.6501], ["O", 0.6493, 0.3276, 0.8645], ["Si", 0.6833, 0.1813, 0.9525], ["O", 0.9176, 0.3957, 0.8382], ["O", 0.9003, 0.6699, 0.6793], ["O", 0.2101, 0.6676, 0.857], ["Lu", 0.7454, 0.4741, 0.8306], ["Lu", 0.9961, 0.344, 0.6537], ["O", 0.2917, 0.6541, 0.907], ["Lu", 0.9479, 0.6583, 0.7698], ["Lu", 0.7571, 0.4667, 0.7056], ["Lu", 0.9757, 0.8312, 0.7129], ["O", 0.5336, 0.6089, 0.896], ["O", 0.3792, 0.8448, 0.7776], ["Lu", 0.8306, 0.1651, 0.7127], ["O", 0.1541, 0.5077, 0.6785], ["O", 0.1757, 0.8514, 0.9649], ["O", 0.7511, 0.9716, 0.7392], ["O", 0.2531, 0.0318, 0.8291], ["O", 0.9989, 0.5021, 0.6251], ["Lu", 0.0727, 0.6809, 0.656], ["O", 0.6142, 0.497, 0.6791], ["O", 0.0909, 0.5644, 0.7716], ["O", 0.0664, 0.7341, 0.8113], ["O", 0.6752, 0.8494, 0.9638], ["Lu", 0.6229, 0.7527, 0.7221], ["O", 0.3569, 0.1412, 0.7588], ["O", 0.7353, 0.1886, 0.9203], ["O", 0.166, 0.3345, 0.6274], ["O", 0.1527, 0.3314, 0.9643], ["Lu", 0.0099, 0.8157, 0.9361], ["Lu", 0.4259, 0.8422, 0.6639], ["O", 0.9728, 0.618, 0.7269], ["Lu", 0.1205, 0.5562, 0.8172], ["O", 0.0967, 0.333, 0.8025], ["Lu", 0.1605, 0.5801, 0.7232], ["Lu", 0.8314, 0.0094, 0.9344], ["O", 0.4898, 0.6975, 0.6824], ["O", 0.0216, 0.4938, 0.9003], ["O", 0.315, 0.3181, 0.6782], ["Si", 0.6299, 0.9654, 0.8742], ["Lu", 0.8028, 0.9851, 0.6544], ["O", 0.4991, 0.5303, 0.9635], ["Lu", 0.3682, 0.2093, 0.7143], ["Lu", 0.3214, 0.3909, 0.8101], ["O", 0.8545, 0.6642, 0.6235], ["Lu", 0.4729, 0.1455, 0.8427], ["O", 0.0153, 0.343, 0.732], ["Lu", 0.8458, 0.9081, 0.777], ["Lu", 0.1457, 0.1221, 0.6592], ["O", 0.8221, 0.1666, 0.6261], ["Lu", 0.7322, 0.7588, 0.8785], ["Lu", 0.2559, 0.9599, 0.7856], ["O", 0.3137, 0.1623, 0.6258], ["O", 0.7988, 0.4524, 0.7868], ["O", 0.6022, 0.8262, 0.8541], ["O", 0.5014, 0.9983, 0.6267], ["O", 0.497, 0.1883, 0.6816], ["O", 0.8456, 0.6758, 0.9639], ["O", 0.5076, 0.0069, 0.8698], ["O", 0.3862, 0.6435, 0.7448], ["O", 0.8198, 0.1673, 0.9677], ["Lu", 0.8221, 0.3163, 0.8809], ["O", 0.2408, 0.7774, 0.6889], ["O", 0.3225, 0.658, 0.9647], ["Lu", 0.1401, 0.4896, 0.9401], ["O", 0.5444, 0.1231, 0.8027], ["O", 0.7995, 0.8444, 0.6883], ["O", 0.1038, 0.7753, 0.8955], ["O", 0.2836, 0.4133, 0.8511], ["Si", 0.1521, 0.6561, 0.8897], ["Lu", 0.3922, 0.6258, 0.865], ["O", 0.8252, 0.1051, 0.7921], ["O", 0.9735, 0.1597, 0.6772], ["O", 0.3333, 0.6743, 0.6281], ["O", 0.0469, 0.8959, 0.7642], ["O", 0.5193, 0.3771, 0.8127], ["O", 0.7955, 0.1053, 0.8673], ["O", 0.156, 0.0275, 0.698], ["O", 0.8218, 0.3275, 0.6824], ["O", 0.6474, 0.0097, 0.68], ["O", 0.5359, 0.0358, 0.9645], ["Lu", 0.6485, 0.176, 0.6547], ["O", 0.9978, 0.505, 0.9662], ["Lu", 0.3396, 0.5153, 0.6589], ["Lu", 0.5758, 0.3017, 0.7721], ["Lu", 0.5008, 0.6908, 0.9355], ["O", 0.7846, 0.724, 0.7459], ["O", 0.5034, 0.5147, 0.6261], ["O", 0.8281, 0.6722, 0.8522], ["O", 0.9895, 0.9931, 0.9635], ["Lu", 0.7248, 0.6766, 0.6548], ["Lu", 0.0485, 0.8552, 0.8444], ["O", 0.9824, 0.9974, 0.6267], ["O", 0.3528, 0.6076, 0.8051], ["O", 0.5696, 0.3906, 0.7327]]}, "structure_after_r2scan": {"lattice_angstrom": [[9.228, 5.328, 0.0], [-9.228, 5.328, 0.0], [0.0, 0.0, 46.425]], "sites_fractional": [["Si", 0.9984, 0.4993, 0.5899], ["Si", 0.1666, 0.8349, 0.5912], ["Si", 0.9954, 0.9959, 0.5905], ["Si", 0.1656, 0.3306, 0.5911], ["Si", 0.331, 0.6665, 0.5921], ["Si", 0.3274, 0.162, 0.59], ["Si", 0.5003, 0.5015, 0.59], ["Si", 0.6638, 0.827, 0.5902], ["Si", 0.4977, 0.9962, 0.591], ["Si", 0.6659, 0.3322, 0.5892], ["Si", 0.8371, 0.6646, 0.589], ["Si", 0.8293, 0.1634, 0.5898], ["C", 0.166, 0.6666, 0.5774], ["C", 0.3336, 0.9993, 0.577], ["C", 0.1625, 0.1641, 0.5769], ["C", 0.3316, 0.4995, 0.5779], ["C", 0.4979, 0.8301, 0.5775], ["C", 0.497, 0.3319, 0.5772], ["C", 0.6673, 0.6642, 0.5764], ["C", 0.8295, 0.9969, 0.577], ["C", 0.664, 0.1639, 0.5768], ["C", 0.8324, 0.4964, 0.5758], ["C", 0.001, 0.8342, 0.5764], ["C", 0.9987, 0.3309, 0.5775], ["Si", 0.1668, 0.6669, 0.5366], ["Si", 0.3333, 0.9996, 0.5364], ["Si", 0.1656, 0.166, 0.5363], ["Si", 0.3328, 0.5001, 0.5366], ["Si", 0.4993, 0.8326, 0.5365], ["Si", 0.4993, 0.3331, 0.5362], ["Si", 0.6667, 0.6662, 0.536], ["Si", 0.8325, 0.9993, 0.5362], ["Si", 0.666, 0.1658, 0.5361], ["Si", 0.8333, 0.4992, 0.5357], ["Si", 0.0007, 0.8339, 0.5361], ["Si", 0.9998, 0.3328, 0.5364], ["C", 0.1667, 0.5, 0.5226], ["C", 0.3333, 0.8333, 0.5226], ["C", 0.1667, 1.0, 0.5226], ["C", 0.3333, 0.3333, 0.5226], ["C", 0.5, 0.6667, 0.5226], ["C", 0.5, 0.1667, 0.5226], ["C", 0.6667, 0.5, 0.5226], ["C", 0.8333, 0.8333, 0.5226], ["C", 0.6667, 1.0, 0.5226], ["C", 0.8333, 0.3333, 0.5226], ["C", 0.0, 0.6667, 0.5226], ["C", 0.0, 0.1667, 0.5226], ["Si", 0.1667, 0.5, 0.4818], ["Si", 0.3333, 0.8333, 0.4818], ["Si", 0.1667, 1.0, 0.4818], ["Si", 0.3333, 0.3333, 0.4818], ["Si", 0.5, 0.6667, 0.4818], ["Si", 0.5, 0.1667, 0.4818], ["Si", 0.6667, 0.5, 0.4818], ["Si", 0.8333, 0.8333, 0.4818], ["Si", 0.6667, 1.0, 0.4818], ["Si", 0.8333, 0.3333, 0.4818], ["Si", 0.0, 0.6667, 0.4818], ["Si", 0.0, 0.1667, 0.4818], ["C", 0.1667, 0.6667, 0.4682], ["C", 0.3333, 0.0, 0.4682], ["C", 0.1667, 0.1667, 0.4682], ["C", 0.3333, 0.5, 0.4682], ["C", 0.5, 0.8333, 0.4682], ["C", 0.5, 0.3333, 0.4682], ["C", 0.6667, 0.6667, 0.4682], ["C", 0.8333, 0.0, 0.4682], ["C", 0.6667, 0.1667, 0.4682], ["C", 0.8333, 0.5, 0.4682], ["C", 0.0, 0.8333, 0.4682], ["C", 0.0, 0.3333, 0.4682], ["Si", 0.1667, 0.6667, 0.4276], ["Si", 0.3333, 0.0, 0.4276], ["Si", 0.1667, 0.1667, 0.4276], ["Si", 0.3333, 0.5, 0.4276], ["Si", 0.5, 0.8333, 0.4276], ["Si", 0.5, 0.3333, 0.4276], ["Si", 0.6667, 0.6667, 0.4276], ["Si", 0.8333, 0.0, 0.4276], ["Si", 0.6667, 0.1667, 0.4276], ["Si", 0.8333, 0.5, 0.4276], ["Si", 0.0, 0.8333, 0.4276], ["Si", 0.0, 0.3333, 0.4276], ["C", 1.0, 0.5, 0.4141], ["C", 0.1667, 0.8333, 0.4141], ["C", 0.0, 0.0, 0.4141], ["C", 0.1667, 0.3333, 0.4141], ["C", 0.3333, 0.6667, 0.4141], ["C", 0.3333, 0.1667, 0.4141], ["C", 0.5, 0.5, 0.4141], ["C", 0.6667, 0.8333, 0.4141], ["C", 0.5, 1.0, 0.4141], ["C", 0.6667, 0.3333, 0.4141], ["C", 0.8333, 0.6667, 0.4141], ["C", 0.8333, 0.1667, 0.4141], ["Si", 1.0, 0.5, 0.3734], ["Si", 0.1667, 0.8333, 0.3734], ["Si", 0.0, 0.0, 0.3734], ["Si", 0.1667, 0.3333, 0.3734], ["Si", 0.3333, 0.6667, 0.3734], ["Si", 0.3333, 0.1667, 0.3734], ["Si", 0.5, 0.5, 0.3734], ["Si", 0.6667, 0.8333, 0.3734], ["Si", 0.5, 1.0, 0.3734], ["Si", 0.6667, 0.3333, 0.3734], ["Si", 0.8333, 0.6667, 0.3734], ["Si", 0.8333, 0.1667, 0.3734], ["C", 0.1667, 0.6667, 0.3598], ["C", 0.3333, 0.0, 0.3598], ["C", 0.1667, 0.1667, 0.3598], ["C", 0.3333, 0.5, 0.3598], ["C", 0.5, 0.8333, 0.3598], ["C", 0.5, 0.3333, 0.3598], ["C", 0.6667, 0.6667, 0.3598], ["C", 0.8333, 0.0, 0.3598], ["C", 0.6667, 0.1667, 0.3598], ["C", 0.8333, 0.5, 0.3598], ["C", 0.0, 0.8333, 0.3598], ["C", 0.0, 0.3333, 0.3598], ["H", 0.1667, 0.6667, 0.3367], ["H", 0.3333, 0.0, 0.3367], ["H", 0.1667, 0.1667, 0.3367], ["H", 0.3333, 0.5, 0.3367], ["H", 0.5, 0.8333, 0.3367], ["H", 0.5, 0.3333, 0.3367], ["H", 0.6667, 0.6667, 0.3367], ["H", 0.8333, 0.0, 0.3367], ["H", 0.6667, 0.1667, 0.3367], ["H", 0.8333, 0.5, 0.3367], ["H", 0.0, 0.8333, 0.3367], ["H", 0.0, 0.3333, 0.3367], ["Si", 0.999, 0.5031, 0.0003], ["Si", 0.1677, 0.835, 0.999], ["Si", 0.9992, 0.9964, 0.9985], ["Si", 0.166, 0.3347, 0.9989], ["Si", 0.3309, 0.6656, 0.9998], ["Si", 0.3348, 0.1684, 0.0065], ["Si", 0.5, 0.5079, 0.9976], ["Si", 0.6697, 0.8355, 0.9993], ["Si", 0.5064, 0.0052, 0.9996], ["Si", 0.6711, 0.3353, 0.0003], ["Si", 0.8347, 0.6683, 0.9982], ["Si", 0.8358, 0.1693, 0.0029], ["C", 0.1675, 0.6695, 0.0136], ["C", 0.3373, 0.002, 0.013], ["C", 0.166, 0.1663, 0.0124], ["C", 0.3324, 0.4997, 0.0134], ["C", 0.5008, 0.835, 0.0122], ["C", 0.5023, 0.3379, 0.0117], ["C", 0.6684, 0.6689, 0.0127], ["C", 0.8359, 0.0013, 0.0134], ["C", 0.6682, 0.1689, 0.015], ["C", 0.8323, 0.5019, 0.0135], ["C", 0.0014, 0.8342, 0.0133], ["C", 0.0017, 0.3359, 0.0141], ["Si", 0.1663, 0.6668, 0.0539], ["Si", 0.3339, 0.9995, 0.0547], ["Si", 0.1658, 0.1663, 0.0545], ["Si", 0.333, 0.5003, 0.0537], ["Si", 0.5003, 0.8334, 0.0536], ["Si", 0.5009, 0.335, 0.0543], ["Si", 0.6669, 0.6673, 0.0535], ["Si", 0.8336, 0.9991, 0.0541], ["Si", 0.6671, 0.167, 0.0549], ["Si", 0.8334, 0.5006, 0.054], ["Si", 0.9994, 0.8327, 0.0537], ["Si", 0.0007, 0.3345, 0.0543], ["C", 0.1667, 0.5, 0.0677], ["C", 0.3333, 0.8333, 0.0677], ["C", 0.1667, 1.0, 0.0677], ["C", 0.3333, 0.3333, 0.0677], ["C", 0.5, 0.6667, 0.0677], ["C", 0.5, 0.1667, 0.0677], ["C", 0.6667, 0.5, 0.0677], ["C", 0.8333, 0.8333, 0.0677], ["C", 0.6667, 1.0, 0.0677], ["C", 0.8333, 0.3333, 0.0677], ["C", 0.0, 0.6667, 0.0677], ["C", 0.0, 0.1667, 0.0677], ["Si", 0.1667, 0.5, 0.1085], ["Si", 0.3333, 0.8333, 0.1085], ["Si", 0.1667, 1.0, 0.1085], ["Si", 0.3333, 0.3333, 0.1085], ["Si", 0.5, 0.6667, 0.1085], ["Si", 0.5, 0.1667, 0.1085], ["Si", 0.6667, 0.5, 0.1085], ["Si", 0.8333, 0.8333, 0.1085], ["Si", 0.6667, 1.0, 0.1085], ["Si", 0.8333, 0.3333, 0.1085], ["Si", 0.0, 0.6667, 0.1085], ["Si", 0.0, 0.1667, 0.1085], ["C", 0.1667, 0.6667, 0.1221], ["C", 0.3333, 0.0, 0.1221], ["C", 0.1667, 0.1667, 0.1221], ["C", 0.3333, 0.5, 0.1221], ["C", 0.5, 0.8333, 0.1221], ["C", 0.5, 0.3333, 0.1221], ["C", 0.6667, 0.6667, 0.1221], ["C", 0.8333, 0.0, 0.1221], ["C", 0.6667, 0.1667, 0.1221], ["C", 0.8333, 0.5, 0.1221], ["C", 0.0, 0.8333, 0.1221], ["C", 0.0, 0.3333, 0.1221], ["Si", 0.1667, 0.6667, 0.1627], ["Si", 0.3333, 0.0, 0.1627], ["Si", 0.1667, 0.1667, 0.1627], ["Si", 0.3333, 0.5, 0.1627], ["Si", 0.5, 0.8333, 0.1627], ["Si", 0.5, 0.3333, 0.1627], ["Si", 0.6667, 0.6667, 0.1627], ["Si", 0.8333, 0.0, 0.1627], ["Si", 0.6667, 0.1667, 0.1627], ["Si", 0.8333, 0.5, 0.1627], ["Si", 0.0, 0.8333, 0.1627], ["Si", 0.0, 0.3333, 0.1627], ["C", 1.0, 0.5, 0.1761], ["C", 0.1667, 0.8333, 0.1761], ["C", 0.0, 0.0, 0.1761], ["C", 0.1667, 0.3333, 0.1761], ["C", 0.3333, 0.6667, 0.1761], ["C", 0.3333, 0.1667, 0.1761], ["C", 0.5, 0.5, 0.1761], ["C", 0.6667, 0.8333, 0.1761], ["C", 0.5, 1.0, 0.1761], ["C", 0.6667, 0.3333, 0.1761], ["C", 0.8333, 0.6667, 0.1761], ["C", 0.8333, 0.1667, 0.1761], ["Si", 1.0, 0.5, 0.2169], ["Si", 0.1667, 0.8333, 0.2169], ["Si", 0.0, 0.0, 0.2169], ["Si", 0.1667, 0.3333, 0.2169], ["Si", 0.3333, 0.6667, 0.2169], ["Si", 0.3333, 0.1667, 0.2169], ["Si", 0.5, 0.5, 0.2169], ["Si", 0.6667, 0.8333, 0.2169], ["Si", 0.5, 1.0, 0.2169], ["Si", 0.6667, 0.3333, 0.2169], ["Si", 0.8333, 0.6667, 0.2169], ["Si", 0.8333, 0.1667, 0.2169], ["C", 0.1667, 0.6667, 0.2305], ["C", 0.3333, 0.0, 0.2305], ["C", 0.1667, 0.1667, 0.2305], ["C", 0.3333, 0.5, 0.2305], ["C", 0.5, 0.8333, 0.2305], ["C", 0.5, 0.3333, 0.2305], ["C", 0.6667, 0.6667, 0.2305], ["C", 0.8333, 0.0, 0.2305], ["C", 0.6667, 0.1667, 0.2305], ["C", 0.8333, 0.5, 0.2305], ["C", 0.0, 0.8333, 0.2305], ["C", 0.0, 0.3333, 0.2305], ["H", 0.1667, 0.6667, 0.2536], ["H", 0.3333, 0.0, 0.2536], ["H", 0.1667, 0.1667, 0.2536], ["H", 0.3333, 0.5, 0.2536], ["H", 0.5, 0.8333, 0.2536], ["H", 0.5, 0.3333, 0.2536], ["H", 0.6667, 0.6667, 0.2536], ["H", 0.8333, 0.0, 0.2536], ["H", 0.6667, 0.1667, 0.2536], ["H", 0.8333, 0.5, 0.2536], ["H", 0.0, 0.8333, 0.2536], ["H", 0.0, 0.3333, 0.2536], ["Si", 0.4231, 0.694, 0.7759], ["Lu", 0.9425, 0.1354, 0.8303], ["O", 0.9035, 0.8905, 0.9075], ["O", 0.6743, 0.3161, 0.965], ["O", 0.7142, 0.1973, 0.7491], ["O", 0.6642, 0.814, 0.6256], ["Lu", 0.9281, 0.3167, 0.7731], ["O", 0.6003, 0.7792, 0.7796], ["O", 0.6405, 0.8953, 0.9069], ["O", 0.9427, 0.9403, 0.8242], ["Lu", 0.618, 0.9999, 0.7736], ["O", 0.1732, 0.8412, 0.626], ["O", 0.6609, 0.3268, 0.6246], ["Lu", 0.4894, 0.3249, 0.6496], ["O", 0.6554, 0.3196, 0.8638], ["Si", 0.681, 0.1783, 0.9521], ["O", 0.9209, 0.3898, 0.8376], ["O", 0.9067, 0.6625, 0.6789], ["O", 0.2171, 0.6611, 0.8571], ["Lu", 0.7525, 0.4647, 0.8301], ["Lu", 0.9952, 0.3365, 0.6535], ["O", 0.2967, 0.6486, 0.9071], ["Lu", 0.9555, 0.6448, 0.7696], ["Lu", 0.7661, 0.4615, 0.7057], ["Lu", 0.9833, 0.8227, 0.7126], ["O", 0.542, 0.6053, 0.8967], ["O", 0.3801, 0.8228, 0.7764], ["Lu", 0.8323, 0.1519, 0.7127], ["O", 0.1555, 0.4971, 0.6786], ["O", 0.179, 0.8512, 0.9647], ["O", 0.7588, 0.9586, 0.7394], ["O", 0.2528, 0.0262, 0.8288], ["O", 0.9997, 0.4974, 0.6252], ["Lu", 0.0821, 0.6767, 0.6558], ["O", 0.6209, 0.4868, 0.6793], ["O", 0.0942, 0.5458, 0.7722], ["O", 0.0757, 0.7231, 0.8111], ["O", 0.6749, 0.8457, 0.9637], ["Lu", 0.6295, 0.7396, 0.7212], ["O", 0.3571, 0.1248, 0.7576], ["O", 0.7311, 0.1848, 0.9198], ["O", 0.166, 0.3303, 0.6271], ["O", 0.1526, 0.3272, 0.9641], ["Lu", 0.0117, 0.8129, 0.9365], ["Lu", 0.4334, 0.8354, 0.6636], ["O", 0.9842, 0.6091, 0.7267], ["Lu", 0.127, 0.5431, 0.8176], ["O", 0.0971, 0.3093, 0.8039], ["Lu", 0.1639, 0.5646, 0.7232], ["Lu", 0.8316, 0.005, 0.9348], ["O", 0.4988, 0.688, 0.6811], ["O", 0.027, 0.4859, 0.8998], ["O", 0.3183, 0.3116, 0.678], ["Si", 0.6326, 0.958, 0.8745], ["Lu", 0.8066, 0.9777, 0.654], ["O", 0.499, 0.5239, 0.9633], ["Lu", 0.3699, 0.1966, 0.7131], ["Lu", 0.3217, 0.3705, 0.8116], ["O", 0.8522, 0.6607, 0.6231], ["Lu", 0.4745, 0.1407, 0.8417], ["O", 0.0152, 0.328, 0.7329], ["Lu", 0.8488, 0.8904, 0.7764], ["Lu", 0.1487, 0.116, 0.6585], ["O", 0.8226, 0.1602, 0.6259], ["Lu", 0.7397, 0.7527, 0.8783], ["Lu", 0.2651, 0.9488, 0.7857], ["O", 0.3146, 0.1609, 0.6251], ["O", 0.7998, 0.438, 0.7859], ["O", 0.6074, 0.8193, 0.8541], ["O", 0.5024, 0.9921, 0.6264], ["O", 0.4896, 0.1707, 0.6799], ["O", 0.8449, 0.6737, 0.9636], ["O", 0.5134, 0.0019, 0.8685], ["O", 0.3886, 0.6233, 0.7437], ["O", 0.8185, 0.1646, 0.9671], ["Lu", 0.8268, 0.3081, 0.8805], ["O", 0.2492, 0.769, 0.6892], ["O", 0.3245, 0.6562, 0.9646], ["Lu", 0.1429, 0.4879, 0.9409], ["O", 0.528, 0.095, 0.8015], ["O", 0.8061, 0.8371, 0.6883], ["O", 0.106, 0.7666, 0.8952], ["O", 0.2933, 0.407, 0.8523], ["Si", 0.1574, 0.6489, 0.8897], ["Lu", 0.3989, 0.6177, 0.8662], ["O", 0.8234, 0.0845, 0.7934], ["O", 0.9765, 0.1529, 0.677], ["O", 0.3312, 0.6684, 0.628], ["O", 0.0517, 0.8828, 0.7641], ["O", 0.5214, 0.3557, 0.813], ["O", 0.8008, 0.0954, 0.8681], ["O", 0.1585, 0.0174, 0.697], ["O", 0.8214, 0.3163, 0.6831], ["O", 0.6514, 0.0015, 0.6802], ["O", 0.5338, 0.0337, 0.9642], ["Lu", 0.6491, 0.167, 0.6546], ["O", 0.9981, 0.5048, 0.9657], ["Lu", 0.3394, 0.5067, 0.6583], ["Lu", 0.5772, 0.2829, 0.7712], ["Lu", 0.5035, 0.6859, 0.9359], ["O", 0.7899, 0.7086, 0.7451], ["O", 0.5044, 0.5086, 0.626], ["O", 0.8324, 0.6615, 0.8522], ["O", 0.9918, 0.9906, 0.9632], ["Lu", 0.724, 0.6678, 0.6549], ["Lu", 0.0557, 0.8402, 0.8447], ["O", 0.9846, 0.9953, 0.626], ["O", 0.3552, 0.5859, 0.804], ["O", 0.5742, 0.3736, 0.732]]}, "definitions": "The barrier for holes is the channel's valence edge less the insulator's, and that for electrons is the insulator's conduction edge less the channel's. By our own rule, the glass's valence edge passes over one filled level for every 20 anions, which in oxides usually puts it 0.2 to 0.7 eV under the highest, and with nitrogen can put it further. Its conduction edge passes over up to as many empty levels that are spread over fewer than ten atoms.", "run_times": ["r²SCAN and HSE06 on the channel's crystal (8 atoms): 8 s on 16 vCPUs (Intel Xeon).", "melt, quench and vibrations of the glass with PET-MAD, 6 runs (102 atoms): 2,100 to 2,197 s each on 4 vCPUs (AMD EPYC).", "r²SCAN relaxation of the glass in the DFT code, 6 runs (102 atoms): 210 to 1,377 s each on 16 vCPUs (AMD EPYC, Intel Xeon).", "levels of the glass in the DFT code, once with HSE06 and twice with dielectric-dependent PBE0, 6 runs (102 atoms): 785 to 1,165 s each on 16 vCPUs (AMD EPYC, Intel Xeon).", "melt and quench of the insulator on the channel with PET-MAD, 10 runs (277 atoms): 814 to 1,359 s each on 16 vCPUs (AMD EPYC, Intel Xeon).", "r²SCAN relaxation of the stack in the DFT code, 10 runs (373 atoms): 285 to 1,320 s each on 16 vCPUs (Intel Xeon)."]}